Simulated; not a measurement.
{"formula": "Li3YU2Te6", "space_group": "C2/m", "property": "refractive index and optical absorption", "method": {"name": "r²SCAN+rVV10 by independent particles, moved to HSE06's gap, without excitons, local fields, phonons or spin–orbit coupling", "program": "dft", "known_error": "In our test on PbTe, whose gap spin–orbit coupling nearly closes, this method falsely made it a solar cell of 28% efficiency."}, "notes": ["Spin–orbit coupling, which is left out, splits a partly filled f shell, and may change the gap and this spectrum markedly.", "The onsets share the error of HSE06's gap. We have no test on such magnets, and in our tests on four magnetic dioxides of actinides HSE06 missed the measured gap by 0.3 eV on average.", "The remaining notes are on the crystal's structure and ground state.", "A partly filled 5f shell has several states in r²SCAN, and a calculation can end in one that is up to 0.1 eV per atom above the lowest, with another gap and another ranking of the magnetic orders.", "The ground state's moments on uranium are the spins alone, without the orbital moments that spin–orbit coupling brings. The real moments on uranium, and their order, may be quite different, or they may vanish.", "The ground state's band edges weren't searched for again with spin–orbit coupling, so its gap with that may be too wide. The ground state's two gaps alone don't show whether spin–orbit coupling has inverted the bands.", "With spin–orbit coupling a gap in r²SCAN+rVV10 is usually too narrow, unless the bands are inverted, so it needn't be nearer the real one than the gap without.", "r²SCAN+rVV10 can choose the wrong magnetic order, or give one to a crystal that really has none."], "caution": "Some of these results are doubtful; see the notes after them.", "structure": {"cell": {"a": 7.589, "b": 13.145, "c": 7.503, "beta": 109.7}, "sites": [["Li", "2a", 0, 0, 0], ["Li", "4g", 0, 0.3333, 0], ["Y", "2d", 0, 0.5, 0.5], ["U", "4h", 0, 0.1669, 0.5], ["Te", "4i", 0.2597, 0, 0.7594], ["Te", "8j", 0.2497, 0.1633, 0.2393]], "relaxed_in": "r²SCAN+rVV10", "starting_structure": "a calculated one from the Alexandria database"}, "values": {"refractive_index_at_long_wavelengths": 3.04, "electronic_permittivity": 9.24, "refractive_index_at_589_nm": 2.55, "refractive_index_at_589_nm_by_polarisation": {"at 45° from b": 2.28, "another way at 45° from b": 2.66, "nearly perpendicular to the ab plane": 2.83}, "birefringence_at_long_wavelengths": 0.564, "birefringence_at_589_nm": 0.548, "abbe_number": null, "onset_of_direct_absorption_at_1_per_μm_eV": 1.0, "onset_above_band_gap_eV": 0.04, "onset_of_direct_absorption_at_10_per_μm_eV": 1.3, "direct_absorption_at_589_nm_per_μm": 16, "efficiency_of_an_ideal_solar_cell_0.5_μm_thick_by_direct_absorption_percent": 29.7}, "ground_state": {"method": "r²SCAN+rVV10", "program": "dft", "energy_above_hull_meV_per_atom": 18, "magnetic_order": "antiferromagnetic"}, "notes_on_the_results": {"notes": ["Spin–orbit coupling takes much of r²SCAN+rVV10's gap, so this spectrum, which lacks it, may be far from the real one.", "Every transition is moved up by 0.68 eV, which makes the least direct gap 0.97 eV, as in HSE06. That is also its band gap, to within 0.02 eV.", "The transition across r²SCAN+rVV10's least direct gap is forbidden or nearly so: its Kane energy 2|p|²/m is under 0.01 eV. The first transition at that point whose mean Kane energy is 1 eV or more lies 2.23 eV higher.", "Some polarisation reaches 1 per μm at 0.98 eV, and at 1.12 eV all of them do, a spread of 0.14 eV. The first polarisation lies at 29° from a and the last at 28° from c, 82° apart.", "Up to 8 eV, the mean ε₂, smoothed by 0.1 eV, has peaks of 5.0 at 1.5 eV, 9.1 at 3.6 eV and 12 at 6.1 eV.", "Light of 589 nm lies above the direct gap, so the index there is the real part of a complex one, which we haven't tested and which can change fast with the wavelength. The mean index doesn't rise from 656 nm to 486, where it is 2.76 and 2.70, so it has no Abbe number.", "Sunlight (AM1.5G) offers 50.8 mA/cm² above the band gap of 0.95 eV, of which a film 500 nm thick on a mirror, with no reflection at its front, absorbs 48.5. With only the radiative loss of a perfect absorber with that gap, a film's efficiency would be 29.7%. That is as uncertain as the absorption near the edge.", "The shift exceeds the gap that it corrects, so the strength of the absorption near the edge is uncertain. Where that absorption is strong, the index is uncertain too, even at long wavelengths. In a magnet one shift for all transitions is crude, and those within an ion's own shell, which colour many such crystals, are missing. With uranium, spin–orbit coupling could lower the edge by anything from almost nothing to about 1.2 eV, and no value from this spectrum is corrected for that. If p, d or f levels of uranium and Te form a band edge, spin–orbit coupling mixes them, which can brighten a weak or forbidden transition, though not one that parity forbids, and can shrink the spread between polarisations. r²SCAN+rVV10 misplaces the f levels of uranium, so the transitions from or to them are unreliable.", "The remaining notes are on the crystal's structure and ground state.", "In r²SCAN+rVV10, a gap as narrow as this crystal's is often half the real one, or less."]}, "run_times": {"this_property": ["HSE06 single point with band energies, with its SCF unconverged, 2 runs (24 atoms, 12 k-points, bands at 7 k-points, spin-polarised): 5.1 to 7.7 min each on 32 vCPUs (Intel Xeon).", "PBEsol+U single point, 2 runs (24 atoms, 4 k-points, spin-polarised): 48 s to 8.3 min each on 4 vCPUs (Intel Xeon).", "PBEsol+U search for the lowest filling of the orbitals (24 atoms, 4 k-points, spin-polarised, light settings): 10 min on 4 vCPUs (Intel Xeon).", "HSE06 single point with band energies, 2 runs (24 atoms, 12 k-points, bands at 7 k-points, spin-polarised): 28 to 33 min each on 32 vCPUs (Intel Xeon).", "r²SCAN+rVV10 single point with independent-particle optics, with its SCF unconverged, 3 runs (24 atoms, 144 k-points, spin-polarised): from 25 min to 70 min (both of those: 182 empty bands) on 16 vCPUs (Intel Xeon), summing to 2.1 h.", "r²SCAN+rVV10 single point with independent-particle optics, 2 runs (24 atoms, 144 k-points, spin-polarised): 31 min (1 k-point for the optics, 89 empty bands) and 2.2 h (182 empty bands, k·p interpolation between the k-points) on 32 vCPUs (Intel Xeon).", "Together these used 161 vCPU-hours."]}}